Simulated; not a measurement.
{"formula": "SrEu(CN2)I2", "space_group": "Cm", "property": "orbital make-up of the electronic states", "method": {"name": "r²SCAN, with Löwdin's projections of the states", "program": "our DFT code", "known_error": "In our tests on 61 crystals, our DFT code and VASP agreed within 0.05 eV on a centre and 1 point on a share nine times in ten, but another choice of orbitals often changes a share by 10 to 60% of itself, and typically moves a centre by 0.1 eV, or by 0.3 for an early metal's d and 0.7 for a metal's p."}, "notes": ["Our DFT code projects the states on free atoms' orbitals, made orthogonal by Löwdin's method, and our own script averages over energy, so counts and shares are approximate.", "A shell's centre is the mean energy of the middle 80% of its filled states, over all its element's atoms, and its marks are the means around their 10% and 90% points. Its count includes its share of the bonds, so a formally empty shell has one too.", "What a shell has below the lowest energy that is counted, as in the 2s bands of N, O and F, is left out, so its count can be short.", "Energies are from the valence-band top, and states are counted down to −12 eV. A shell may have gaps between its marks, so its centre is a mean and needn't be a level. Weight in a distant band can pull a mark far out, and the centre too.", "The shares of the highest filled and the lowest empty state are means over any states that are degenerate with them. Those within 0.3 eV can differ, since a flatter band nearby can outweigh that state.", "The rest of the states lies in shells that aren't named, such as most elements' outer s, or in no orbital, as between the atoms. At the lowest empty state it is so large that the named shells are a poor description. Most metals' empty p shells aren't projected on, so their neighbours' counts and shares take in part of that weight.", "The empty d shell of Sr is projected on for the shares, and not for the counts.", "The d shells of Sr and Eu are wide enough to take in part of the neighbours' states, so their weight in the filled states can be too high.", "These states are calculated without spin–orbit coupling, which would split Eu 4f and I 5p.", "The remaining notes are on the crystal's structure and ground state.", "r²SCAN can make the volume of a compound of divalent Eu 5% too small.", "r²SCAN puts europium's filled 4f states too high, so the real gap may be much wider than r²SCAN's.", "With spin–orbit coupling a gap in r²SCAN is usually too narrow, so it needn't be nearer the real one than the gap without.", "r²SCAN can choose the wrong magnetic order, or give one to a crystal that really has none."], "caution": "The crystal's structure or ground state is in some doubt; see the notes after the results.", "values": {"filled_shells": {"Eu 5d": {"electrons_per_atom": 0.9, "centre_eV": -4.96, "lower_mark_eV": -8.0, "upper_mark_eV": -3.5}, "Eu 4f": {"electrons_per_atom": 7.0, "centre_eV": -0.09, "lower_mark_eV": -0.2, "upper_mark_eV": 0.0}, "C 2p": {"electrons_per_atom": 1.9, "centre_eV": -7.54, "lower_mark_eV": -7.7, "upper_mark_eV": -7.3}, "N 2p": {"electrons_per_atom": 4.0, "centre_eV": -5.8, "lower_mark_eV": -8.2, "upper_mark_eV": -3.4}, "I 5p": {"electrons_per_atom": 5.5, "centre_eV": -3.97, "lower_mark_eV": -4.6, "upper_mark_eV": -3.3}}, "shares_within_0.3_eV_of_the_valence_band_top_percent": {"Eu 4f": 99}, "shares_within_0.3_eV_of_the_conduction_band_bottom_percent": {"Eu 5d": 56, "Sr 4d": 16, "C 2p": 4, "I 5p": 3, "N 2p": 3, "the rest": 18}, "shares_of_the_highest_filled_state_percent": {"Eu 4f": 97, "I 5p": 1, "N 2p": 1, "the rest": 1}, "shares_of_the_lowest_empty_state_percent": {"Eu 5d": 20, "I 5p": 3, "Sr 4d": 2, "the rest": 74}, "other_spins_edge_below_the_valence_band_top_eV": 2.97, "other_spins_edge_above_the_conduction_band_bottom_eV": 0.19, "top_and_bottom_have_opposite_spins": false}, "structure": {"cell": {"a": 9.66, "b": 4.337, "c": 9.756, "beta": 95.38}, "sites": [["Sr", "2a", 0, 0, 0], ["Eu", "2a", 0.3721, 0, 0.6687], ["C", "2a", 0.6855, 0, 0.8323], ["N", "2a", 0.5667, 0, 0.8683], ["N", "2a", 0.8044, 0, 0.7966], ["I", "2a", 0.0566, 0, 0.5108], ["I", "2a", 0.3159, 0, 0.1628]], "relaxed_in": "r²SCAN", "starting_structure": "a calculated one from the Open Quantum Materials Database"}, "ground_state": {"method": "r²SCAN", "program": "our DFT code", "energy_above_hull_meV_per_atom": 1, "magnetic_order": "ferromagnetic", "kind_of_order_is_decided_in_this_method": false}, "notes_on_the_results": {"notes": ["The remaining notes are on the crystal's structure and ground state.", "The crystal's relaxation moved far from the starting structure.", "The magnetic order is undecided, since the lowest states are too close to rank with confidence.", "The gap depends on the order: in r²SCAN and on the same k-points, another state, with opposed spins and no net moment, has a gap that is 0.07 eV wider."]}, "run_times": {"this_property": ["Our DFT code, r²SCAN single point with density of states, 2 runs (7 atoms, 147 k-points, 1,176-point k-mesh for the density of states, spin-polarised): 90 s to 2.3 min each on 16 vCPUs (Intel Xeon).", "Of these, the runs added for the analysis of the shells (methods run: r²SCAN) used 24 vCPU-minutes.", "Of these, the runs added for the analysis of the band edges (methods run: r²SCAN) used 36 vCPU-minutes.", "A calculation may also rest on runs that weren't added for it."]}}